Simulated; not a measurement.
{"formula": "Mg3CoO4", "space_group": "Cmmm", "property": "electric field gradients and quadrupole couplings", "method": {"name": "r²SCAN+U (U = 2.3 eV on Co)", "program": "dft", "known_error": "In our tests on 74 crystals, none a known magnet or with a U, 83 quadrupole couplings lay typically 10% from the measured ones, but small ones can be far off, and in four salts with nearly degenerate d orbitals Fe's Mössbauer splittings were mostly 1.6 to 3 times too large."}, "notes": ["The gradients are for atoms at rest. Vzz is the tensor's principal value of largest size. A coupling is the size of eQVzz/h, for the isotope's tabulated quadrupole moment Q (Stone, IAEA, INDC(NDS)-0833, 2021). A site's number counts its element's sites in the structure's order.", "The remaining notes are on the crystal's structure and ground state.", "In our tests on oxides, the gap in r²SCAN with a U missed measured ones by 0.5 eV on average, and was about as often too wide as too narrow.", "r²SCAN+U can choose the wrong magnetic order, or give one to a crystal that really has none."], "caution": "The crystal's structure or ground state is in some doubt; see the notes after the results.", "structure": {"cell": {"a": 5.959, "b": 8.451, "c": 2.984}, "sites": [["Mg", "2a", 0, 0, 0], ["Mg", "4f", 0.25, 0.25, 0.5], ["Co", "2b", 0.5, 0, 0], ["O", "4h", 0.2455, 0, 0.5], ["O", "4i", 0, 0.2468, 0]], "relaxed_in": "r²SCAN+U (U = 2.3 eV on Co)", "starting_structure": "a calculated one from the Open Quantum Materials Database"}, "values": {"sites": {"Mg1": {"Vzz_1e21_V_per_m2": 0.152, "asymmetry": 0.54, "isotope": "25Mg", "quadrupole_coupling_size_MHz": 0.73, "highest_NQR_line_MHz": 0.208}, "Mg2": {"Vzz_1e21_V_per_m2": 0.21, "asymmetry": 0.39, "isotope": "25Mg", "quadrupole_coupling_size_MHz": 1.02, "highest_NQR_line_MHz": 0.297}, "Co": {"Vzz_1e21_V_per_m2": 10.3, "asymmetry": 0.39, "Vzz_axis": "at 53° to its shortest bond (to O)", "isotope": "59Co", "quadrupole_coupling_size_MHz": 105, "highest_NQR_line_MHz": 22.1}, "O1": {"Vzz_1e21_V_per_m2": -1.8, "asymmetry": 0.15, "isotope": "17O", "quadrupole_coupling_size_MHz": 1.11, "highest_NQR_line_MHz": 0.332}, "O2": {"Vzz_1e21_V_per_m2": 1.68, "asymmetry": 0.27, "isotope": "17O", "quadrupole_coupling_size_MHz": 1.04, "highest_NQR_line_MHz": 0.307}}}, "ground_state": {"method": "r²SCAN+U", "program": "dft", "energy_above_hull_meV_per_atom": 2, "magnetic_order": "antiferromagnetic"}, "notes_on_the_results": {"notes": ["By Löwdin's projections, Co's d orbitals hold 7.28 electrons, and dxy + dx²−y² − (dxz + dyz)/2 − dz² is +0.40, with z along the axis of Vzz. These counts move charge from anions to cations, so they compare only between sites with like neighbours, and to about 0.03 electron. A positive imbalance makes Vzz more positive, but uneven p orbitals, which aren't counted, often outweigh it.", "The gradients are those of the magnetic state, whose order, uneven filling of the orbitals or slight distortion can give a site a gradient or an asymmetry that the structure's symmetry forbids. Where it makes a site's atoms differ, the largest is given. Vzz runs from +0.17 to +0.21 at Mg2. An NQR line leaves out the hyperfine field of that order, which would split it.", "The remaining notes are on the crystal's structure and ground state.", "The electrons with a U may settle in several states, and this is the lowest that a search found in this cell."]}, "run_times": {"this_property": ["r²SCAN+U single point with electric field gradients (16 atoms, 270 k-points, spin-polarised): 16 s on 16 vCPUs (AMD EPYC).", "r²SCAN+U single point (16 atoms, 270 k-points, spin-polarised): 23 s on 16 vCPUs (AMD EPYC).", "Together these used 10 vCPU-minutes."]}}